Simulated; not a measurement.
{"formula": "La2Rh3PtGa4", "space_group": "P-4m2", "property": "relaxed structure and formation energy", "method": {"name": "r²SCAN", "program": "dft", "known_error": "On alloys and other crystals with few anions or none in our tests, it missed measured formation enthalpies by 0.05 eV per atom and volumes by 1.5% on average. Its competing phases and elements may have used any of our builds. Put on one zero, their energies agreed within 0.13 meV per atom in nine of ten, but about one magnetic run in fifty ended in another state."}, "notes": ["A learned potential took the relaxation's first steps, and DFT finished it. No distortion of lower symmetry was looked for, except any that an order of spins or orbitals brings, so the crystal may be unstable against one.", "The values with spin–orbit coupling rest on a further run, with no atom moved. All the others leave it out.", "The hull is built from a list of measured and predicted phases of these elements, in the same method. Most of those were relaxed by a learned potential and then loosely by DFT, which in a few left the potential's cell as it was.", "In our tests the cohesive energies of 22 transition metals missed by 0.4 eV per atom on average, and a compound carries its elements' errors in proportion.", "The states at the Fermi level are averaged over about 0.1 eV.", "A label such as Rh1 counts that element's sites, in the structure's order.", "The formation energy is relative to double hcp La, fcc Rh, fcc Pt and α-Ga.", "Our list of phases has no other structure of this formula, so none was compared."], "values": {"formation_energy_eV_per_atom": -0.92, "energy_above_hull_meV_per_atom": 43, "cohesive_energy_eV_per_atom": 5.04, "band_gap_eV": 0.0, "states_at_fermi_level_per_eV_per_atom": 0.5, "unenhanced_sommerfeld_coefficient_mJ_per_K2_per_mol_of_atoms": 1.19, "density_g_per_cm3": 9.31, "volume_Å3_per_atom": 18.92, "magnetic_order": "none", "formation_energy_with_spin_orbit_eV_per_atom": -0.915, "band_gap_with_spin_orbit_eV": 0.0, "states_at_fermi_level_with_spin_orbit_per_eV_per_atom": 0.51, "dimensions_of_bonding": 3, "is_polar": false, "nearest_neighbours_Å": {"Rh–Ga": 2.51, "Pt–Ga": 2.52, "La–Ga": 3.27}, "neighbours": {"La": "8 Ga (4 at 3.27 and 4 at 3.36 Å), 6 Rh (4 at 3.28 and 2 at 3.34 Å) and 2 Pt at 3.34 Å", "Rh1": "4 Ga at 2.52 Å, 4 Pt at 3.03 Å and 4 La at 3.34 Å [distorted cuboctahedron]", "Rh2": "5 Ga (1 at 2.51 and 4 at 2.52 Å) and 4 La at 3.28 Å", "Pt": "4 Ga at 2.52 Å, 4 Rh at 3.03 Å and 4 La at 3.34 Å [distorted cuboctahedron]", "Ga1 and Ga2": "4 Rh at 2.52 Å, 4 Ga at 3.03 Å and 4 La at 3.36 Å", "Ga3": "3 Rh (1 at 2.51 and 2 at 2.52 Å), 2 Pt at 2.52 Å and 4 La at 3.27 Å"}, "lowest_mixture_of_other_formulas": [{"formula": "LaRh2Ga2", "space_group": "I4/mmm", "share_of_atoms": 0.5, "formation_energy_eV_per_atom": -0.9, "structure_is_from": "OQMD"}, {"formula": "LaRhPtGa2", "space_group": "P4/nmm", "share_of_atoms": 0.5, "formation_energy_eV_per_atom": -1.026, "structure_is_from": "OQMD"}], "energy_above_that_mixture_meV_per_atom": 43}, "structure": {"cell": {"a": 4.279, "c": 10.334}, "sites": [["La", "2g", 0, 0.5, 0.2487], ["Rh", "1a", 0, 0, 0], ["Rh", "2g", 0, 0.5, 0.6287], ["Pt", "1b", 0.5, 0.5, 0], ["Ga", "1c", 0.5, 0.5, 0.5], ["Ga", "1d", 0, 0, 0.5], ["Ga", "2g", 0, 0.5, 0.8718]], "relaxed_in": "r²SCAN", "before_relaxation": {"source": "a calculated one from the Alexandria database", "space_group": "P-4m2", "cell": {"a": 4.314, "c": 10.371}, "sites": [["La", "2g", 0, 0.5, 0.2461], ["Rh", "1a", 0, 0, 0], ["Rh", "2g", 0, 0.5, 0.6285], ["Pt", "1b", 0.5, 0.5, 0], ["Ga", "1c", 0.5, 0.5, 0.5], ["Ga", "1d", 0, 0, 0.5], ["Ga", "2g", 0, 0.5, 0.8704]]}}, "notes_on_the_results": {"notes": ["No lower state came from starting with parallel or opposed spins."]}, "run_times": {"relaxation_and_ground_state": ["The learned potential PET-MAD, first guess at the structure, which DFT may not use (10 atoms): 12 s on 4 vCPUs (Intel Xeon).", "r²SCAN single point, 8 runs (10 atoms): from 12 s (196 k-points, light settings) to 26 s (486 k-points) on 4 vCPUs (AMD EPYC), summing to 2.7 min.", "r²SCAN single point, 4 runs (20 atoms, spin-polarised, light settings): from 20 s (98 k-points) to 33 s (96 k-points) on 16 vCPUs (AMD EPYC), summing to 1.7 min.", "r²SCAN relaxation (10 atoms, 196 k-points, 5 steps): 30 s on 4 vCPUs (AMD EPYC).", "r²SCAN relaxation (10 atoms, 486 k-points, 4 steps): 19 s on 16 vCPUs (AMD EPYC).", "r²SCAN single point with band energies (10 atoms, 256 k-points, bands at 126 k-points): 14 s on 16 vCPUs (AMD EPYC).", "r²SCAN single point with density of states (10 atoms, 147 k-points, 1,176-point k-mesh for the density of states): 24 s on 4 vCPUs (AMD EPYC).", "r²SCAN+SOC single point with density of states (10 atoms, 147 k-points, 1,176-point k-mesh for the density of states): 42 s on 16 vCPUs (AMD EPYC).", "Together these used 62 vCPU-minutes."]}}